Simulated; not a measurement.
{"film": "NiAl", "face": "NiAl(110)", "precursor": "Ni(CO)4", "co_reactants": ["AlH(CH3)2"], "about": "A calculated cycle of thermal atomic layer deposition (ALD), in growth on one face of the film itself, so it says nothing of nucleation on another material. Its values are calculated, and use a measurement only where they say so. The precursor and the process may never have been tried, and volatility wasn't calculated. * marks an adsorbed species, (g) a gas and (s) a solid. Formulas show which atoms are joined, and no multiple bonds.", "caveat": "In rev-vdW-DF2's tests of this slab with Cl, CO and an adatom, a finer k-mesh than the energies' moved an energy of adsorption by up to 0.02 eV (1.2%), a wider cell (where the site was the same) by 0.01 eV (1.1%), and more held layers by 0.04 eV (2.9%), where the percentages are of those energies' mean size.", "series": ["Thermal ALD on NiAl(110) with AlH(CH3)2, in which the metal's precursor changes", "Thermal ALD on NiAl(110) from Ni(CO)4, in which the co-reactant changes", "Thermal ALD from Ni(CO)4 and AlH(CH3)2, in which the film or its face changes"], "conditions": "Ni(CO)4 at 10 Pa for 2 s, then AlH(CH3)2 at 100 Pa for 10 s, each followed by 5 s in vacuum. Single AlH(CH3)2 units are in equilibrium with larger molecules, which are taken to land as such units with no barrier.", "method": {"slab": "The slab was cut from the crystal at rev-vdW-DF2's lattice (a = 2.881 Å), and is 6.2 Å thick, with its lowest 50% of atoms held and Al and Ni outermost. In rev-vdW-DF2 it had the lowest surface energy of 8 endings of 5 low-index faces that aren't polar, each in its smallest cell, at chemical potentials midway between those of the film's equilibria with its two neighbouring solids.", "dft": "Plane-wave PAW DFT in our DFT code. Each adsorbed fragment and each step was calculated alone on a slab about 11 to 14 Å wide. Learned potentials proposed poses and paths, and rev-vdW-DF2 gave the structures and the adsorbates' harmonic vibrations. r²SCAN+rVV10, optB88-vdW and RPBE are single points on those. optB88-vdW is close kin to rev-vdW-DF2, so their agreement shows little. RPBE has no dispersion, and can leave a molecule unbound on those structures, which acts as a false barrier to its landing, so its kinetics means little for bulky precursors.", "network": "The steps were listed by rule: the loss of each ligand, the scissions of small fragments, chosen transfers of H and of ligands, and the ways to volatile products. A step outside that list may be faster. A metal complex or silane that any of our cycles doses is taken only in the pose in which it lands, even where a step makes it on the face. Some have a form that is lower by 0.2 to about 2 eV, so such a step can be far too slow. No step here joins C* to C2*, which can matter. The co-reactant by itself runs on all this cycle's steps, which depend on the precursor's ligands, so its own deposit, and whether growth counts as self-limited, can differ greatly between cycles on one face.", "rates": "Harmonic transition-state theory, on the adsorbates' own modes less a saddle's lowest, with those under 50 cm⁻¹ raised to that, and ideal gases with their full entropy. There's no tunnelling, and equivalent paths count once. Diffusion and a molecule's landing in its adsorbed state are assumed to have no barrier. An atom joins or leaves a solid, with no barrier, as a bare adatom. On a flat face a lone one usually lies well above the solid, so the last ligand may leave more easily at a real step or island. A metal atom can also do so with one of the face's O, as at a kink, and in a further run with one halogen. Either can give etching, which may or may not be real. Where DFT's layers of a compound film's own elements, or of Al or Zn, gather into islands, atoms also pass straight between those and the solids, which can speed etching as well as growth, though a step's values are a lone adatom's. Other atoms first have to leave theirs.", "simulation": "Our own mean-field rate equations, with 15 sites a nm² and nothing fitted to measurements, ran from the clean face for up to 100 cycles. Residues can go on building up for thousands, so even a growth that isn't marked as still changing may later fall, or stop. By-products never return, one with a metal, Si or B but no C or H leaves no faster than its vapour pressure in that functional allows (where it isn't also a reactant, and the calculated solids and 100 Pa of O2 can make it up; RPBE's is often many powers of ten above the others', and can give false etching), and the face keeps its structure. In a cycle, residues stay on top and block the face, and a solid that their chemical potentials favour is only noted. The precursor was also run by itself, on the steps that all its cycles on this face share, and once more with its metal's carbides, nitrides, oxides and phosphides free to grow and one atomic layer of the film within reach. Any carbon of its own can also become graphite, with no barrier, in a third such run, and in no other. In those three its own O, and its N except on a nitride, are crowded as its other fragments are. No other solid has a surface of its own, so the model can miss the growth of an oxide that ends a real window. The cycles ended sooner only where they repeated exactly, or were very slow to integrate. Any others are marked as still changing if their deposit varied by over 5% plus 0.005 atoms a nm² in the last 30, unless they swing. A swing's mean can depend on the time steps. The metal and each calculated compound of the film's two elements can grow, with no barrier to nucleation or to mixing, though a bare metal atom reaches a compound only through its pure solid, and one atomic layer of the earlier film can react in each cycle, or in the whole of a reactant's run by itself. Many windows rest on that depth. Bare foreign adatoms that are under 1e-20 a site name no solid, unless the face also holds islands of them, or bare carbon chains.", "crowding": "A fragment's binding weakens as in DFT's layers of it, or of one with the same two or more atoms other than H, and steeply beyond the densest, which a small cell can make too sharp for a large ligand. Any other, and NH3, is raised by the layer's spreading pressure times its van der Waals footprint, and if it's volatile by at most its binding. Any attraction in DFT's layers is left out, unless single atoms gather into islands. A gas with a calculated vapour pressure counts as volatile above 1e-4 Pa, a sharp switch that can itself start or stop the growth. Only this cycle's own layers lend their curves, so another cycle on this face may crowd the same fragment differently. A molecule that may lie on top of the layer takes almost no room, so one that evaporates slowly can pile up past a layer. A metal complex's saddle is raised as its reactants are, and any other by the mean of its two sides. There are no hydrogen bonds between unlike species, so NH3 and H2O are hindered too much. In 5678 of our rev-vdW-DF2 calculations of a fragment or a saddle in a layer of another, made after this rule was chosen, the mean rise was 0.52 eV, and 0.80 eV by this rule, whose mean error was 0.50 eV (77% of the rises' mean size). 40% of those layers were of O, CO, Cl or F, and 75% on pure metals. A full layer can jam, since a step's products need their whole size in it, which can give a false lack of growth. Growth can be very sensitive to those sizes: making one residue 7% smaller cut one cycle's a hundredfold, and giving fragments that differ only in H their own sizes, in place of one, moved some onsets by over 200 K, in several functionals alike. The model also assumes that H crowds only H, that bare metal atoms crowd only each other, that a co-reactant's own O, N, halogen, Si, B, Al or Zn species crowd only each other (but for O beside a halide or oxide precursor), and that all the rest crowd each other. In DFT's layers those groups do crowd each other. The assumption stands in for a real layer's defects and for reactions on top of it, so the groups' amounts can add up to more than a real face holds. One further run has a single group."}, "checks_against_measurements": ["This model missed our pass mark against published processes (70% of each outcome right, and temperatures within 50 K, better than guessing their median and 75% in order). So did an earlier version, whose cases guided its changes. It ran at its own doses, on flat faces, and is fitted to no case, but wasn't built blind to any. Growth counted, self-limited or not, at any temperature that the paper tried, unless one foreign solid stayed favoured. The figures are rev-vdW-DF2's. Its new cases are too few for a pass. Of 6 processes that grew the metal, it grew it in 3, but all of those are just old cases with one more dose. In 6 that grew an oxide or a nitride, it grew no metal, but nothing else either. For 7 precursors, its temperatures of decomposition were a mean 219 K from the published ones (42% of the absolute temperature; +162 K with its sign), or 120 K (23%; +40 K) if their carbon can become graphite, against 85 K for guessing their median. Many of the published ones are only upper bounds, and one is disputed. On the old cases, which are no test of the changes, it grew the metal in 19 of the 24 that did (RPBE in 4, and rev-vdW-DF2 in 2 if every adsorbate crowds every other), and wrongly in 3 of the 11 that didn't. It was off by 78 K (16%; +58 K) in 18 lowest reported temperatures of growth, against 47 K for guessing, and by 267 K (50%; +255 K) in 8 of decomposition, or 126 K (24%; +37 K) with graphite, against 86 K. Temperatures outside 50 to 650 °C count as those ends, and without graphite 9 of the 15 precursors didn't decompose below 650 °C. Most of the processes that grew the metal burn the ligands of Ru, Rh or Ir, and none confirms the model's growth from a chloride, or of a silicide or an aluminide.", "Against the tabulated enthalpies of 26 whole reactions of 12 precursors (halides, carbonyls and RuO₄), for each molecule of precursor, the mean absolute error was 1.57 eV (47% of the mean size) in rev-vdW-DF2, 1.59 (47%) in r²SCAN+rVV10, 1.94 (57%) in optB88-vdW and 1.76 (52%) in RPBE. Every one was too far uphill in every method, so the methods' spread doesn't show this error. VASP repeated three of them in all but RPBE, and was a further 0.05 to 0.36 eV uphill (2% to 13% of the error). In rev-vdW-DF2, 93 differences between them of over 0.3 eV (5.1 on average) were 15% off, and 95% had the right sign. So rev-vdW-DF2 missed our pass mark (0.5 eV and 15%). For 3 that burn two precursors' ligands, the mean absolute error was 5.53 eV (8.9% of the mean size) in rev-vdW-DF2, 4.46 (7.1%) in r²SCAN+rVV10, 5.67 (9.1%) in optB88-vdW and 4.88 (7.8%) in RPBE. So rev-vdW-DF2 missed our pass mark (the same).", "Against 15 barriers of small molecules on Ru, Rh, Ir and NiAl, derived from measurements (three are those of functionals that match molecular beams, one of them RPBE), the mean absolute error was 0.41 eV (46% of the mean size) in rev-vdW-DF2, 0.50 (55%) in r²SCAN+rVV10, 0.35 (39%) in optB88-vdW and 0.16 (18%) in RPBE. On average rev-vdW-DF2 put the 7 from the gas 0.56 eV (77%) too low, the 5 splittings on the surface 0.29 eV (31%) too low and the 3 recombinations 0.28 eV (22%) too high. In rev-vdW-DF2, 29 differences between them of over 0.2 eV (0.87 on average) were 58% off, and 86% had the right sign. So rev-vdW-DF2 missed our pass mark (0.2 eV and 25%, with differences under 50% off and 85% right in sign). RPBE met it. Trends between faces are barely tested. No measured case had a halogen, a precursor or a large ligand, or was on Mo or a silicide.", "Against 9 binding energies of H, O and small molecules on Ru, Rh and Ir, derived from measurements, the mean absolute error was 0.33 eV (29% of the mean size) in rev-vdW-DF2, 0.49 (43%) in r²SCAN+rVV10, 0.33 (29%) in optB88-vdW and 0.29 (25%) in RPBE. In rev-vdW-DF2, all of them were too strong. RPBE's error is mostly that of NH₃ and two alkanes, which it binds too weakly or not at all. In rev-vdW-DF2, 7 differences between them of over 0.2 eV (0.61 on average) were 25% off, and 100% had the right sign. So rev-vdW-DF2 missed our pass mark (0.2 eV and 25%, with differences under 50% off and 85% right in sign). Trends between faces are barely tested. No measured case had a halogen, a precursor or a large ligand, or was on Mo or a compound."], "this_network": {"fragments": 46, "steps": {"with a saddle": 67, "with no saddle on their lowest proposed path": 1, "dropped, since a fragment of theirs falls apart by itself": 1}, "layers": 13}, "how_steps_are_given": "Each functional's list is the reaction energy and the barrier (electronic, in eV), and log10 of the rate constant per second at 200, 300 and 400 °C. All are for the bare face, and count from reactants that lie apart, so crowding changes them. A rate is the constant times each reactant's coverage, and a landing's is for one site at its dose's pressure. The bonds and the prefactor are rev-vdW-DF2's, and the prefactor goes with the electronic barrier at 300 °C. The lists of fastest steps rank only scissions, chosen transfers and desorption, and not additions or most other reverse steps, which may be faster.", "cycle": {"simulation": "rev-vdW-DF2's at 50 °C", "outcome": "unlimited growth, off the film's composition, with solid C favoured", "its last cycle's balance for each Ni atom, to two figures, without traces but with side reactions, which an endless supply of gas can make huge": "Ni(CO)4(g) → Ni(s) + 4 CO(g)", "route": "One closed route along that cycle's net flows, for one unit of Ni. Others run beside it, so its net reaction needn't be the balance. On balance this route takes up no AlH(CH3)2.", "net": {"reaction": "Ni(CO)4(g) → Ni(s) + 4 CO(g)", "electronic energy, and free energy at 200, 300 and 400 °C with each gas at 1 bar, in eV": {"rev-vdW-DF2": [2.85, 0.69, 0.28, -0.12], "r²SCAN+rVV10": [2.96, 0.81, 0.4, 0.0], "optB88-vdW": [2.76, 0.6, 0.19, -0.21], "RPBE": [2.65, 0.5, 0.09, -0.31]}, "agreement": "The functionals agree on the sign at 300 °C, where they differ by up to 0.31 eV, or 129% of its mean size.", "by_other_methods": {"about": "Enthalpy at 298 K, partly from measurement. The gases and the solid's free atoms are in each method, in Gaussians, with rev-vdW-DF2's vibrations. The atoms condense by their elements' measured enthalpies of sublimation (CRC Handbook, 2000), and a compound forms from its elements in rev-vdW-DF2. It has no spin–orbit coupling, whose lowering of a heavy atom would put deposition further downhill. No rate or simulation uses it. Against the tabulated enthalpies of 12 reductions of gaseous halides and oxides by H₂, the mean absolute error was 0.46 eV (20% of the mean size) in ωB97M-V, 0.55 (23%) in ωB97M(2) and 0.35 (15%) in CCSD(T). So ωB97M-V missed our pass mark (0.5 eV and 15%). On the 26 reactions by which the slabs' methods were checked, the mean absolute error was 0.72 eV (21% of the mean size) in ωB97M-V, 0.85 (25%) in ωB97M(2) and 0.32 (9.4%) in CCSD(T). On the 3 that burn ligands, the mean absolute error was 1.68 eV (2.7% of the mean size) in ωB97M-V, 1.68 (2.7%) in ωB97M(2) and 0.32 (2.1%) in CCSD(T) (on the 1 that gave a value). No scored case had Rh or Ir. The double hybrid ωB97M(2) can break down on Ni and Co complexes: it gives 4.0 eV for Ni(CO)4 → Ni + 4 CO, over twice CCSD(T)'s 1.9. No scored case had Co.", "enthalpy_at_25_°C_eV": {"CCSD(T)": 1.86, "ωB97M-V": 0.74, "ωB97M(2)": 4.01}}}, "doses": [{"dose": "Ni(CO)4", "sum": "Ni(CO)4(g) → Ni(s) + 4 CO(g)", "steps": [{"step": "Ni(CO)4(g) → Ni(CO)4*", "rev-vdW-DF2": [-1.73, 0.0, 3.8, 3.7, 3.7], "r²SCAN+rVV10": [-2.12, 0.0, 3.8, 3.7, 3.7], "optB88-vdW": [-1.66, 0.0, 3.8, 3.7, 3.7], "RPBE": [-0.4, 0.0, 3.2, 2.7, 2.3]}, {"step": "Ni(CO)4* → Ni(CO)3* + CO*", "note": "Its lowest proposed path had no saddle. Any further barrier is the height of a pose on that path over the lowest one.", "rev-vdW-DF2": [-0.43, 0.0, 13.0, 13.1, 13.1], "r²SCAN+rVV10": [-0.44, 0.0, 13.0, 13.1, 13.1], "optB88-vdW": [-0.4, 0.0, 13.0, 13.1, 13.1], "RPBE": [-0.5, 0.0, 13.0, 13.1, 13.1], "log10_prefactor": 13.1}, {"step": "Ni(CO)3* → Ni(CO)2* + CO*", "rev-vdW-DF2": [-0.02, 0.28, 9.8, 10.3, 10.7], "r²SCAN+rVV10": [0.02, 0.28, 9.7, 10.2, 10.6], "optB88-vdW": [-0.04, 0.28, 9.8, 10.3, 10.6], "RPBE": [-0.12, 0.29, 9.7, 10.2, 10.6], "bonds_at_the_saddle": "Ni–C 2.75 Å", "log10_prefactor": 12.7}, {"step": "Ni(CO)2* → Ni(CO)* + CO*", "rev-vdW-DF2": [0.39, 0.53, 7.2, 8.2, 8.9], "r²SCAN+rVV10": [0.39, 0.55, 7.0, 8.0, 8.8], "optB88-vdW": [0.38, 0.51, 7.5, 8.4, 9.1], "RPBE": [0.28, 0.47, 7.9, 8.8, 9.4], "bonds_at_the_saddle": "Ni–C 2.50 Å", "log10_prefactor": 12.9}, {"step": "Ni(CO)* → Ni* + CO*", "rev-vdW-DF2": [0.45, 0.68, 5.1, 6.3, 7.2], "r²SCAN+rVV10": [0.44, 0.65, 5.4, 6.6, 7.4], "optB88-vdW": [0.48, 0.73, 4.5, 5.9, 6.8], "RPBE": [0.55, 0.85, 3.2, 4.8, 5.9], "bonds_at_the_saddle": "Ni–C 2.75 Å", "log10_prefactor": 12.3}, {"step": "CO* → CO(g)", "times": "4", "rev-vdW-DF2": [1.29, 1.29, 2.7, 4.9, 6.4], "r²SCAN+rVV10": [1.47, 1.47, 0.7, 3.3, 5.0], "optB88-vdW": [1.23, 1.23, 3.2, 5.3, 6.8], "RPBE": [0.92, 0.92, 6.5, 8.0, 9.1], "log10_prefactor": 16.2}, {"step": "Ni* → Ni(s)", "reaction_energy_eV": {"rev-vdW-DF2": -0.96, "r²SCAN+rVV10": -1.2, "optB88-vdW": -0.92, "RPBE": -0.87}}]}]}, "competing_reactions": {"fastest_steps_of_each_reactant_and_ligand": {"Ni(CO)4*": [{"step": "Ni(CO)4* → Ni(CO)3* + CO*", "values": "as above"}, {"step": "Ni(CO)4* → Ni(CO)4(g)", "rev-vdW-DF2": [1.73, 1.73, -0.6, 2.5, 4.6], "r²SCAN+rVV10": [2.12, 2.12, -4.8, -1.0, 1.6], "optB88-vdW": [1.66, 1.66, 0.1, 3.0, 5.1], "RPBE": [0.4, 0.4, 13.0, 13.1, 13.1], "log10_prefactor": 17.7}], "AlH(CH3)2*": [{"step": "AlH(CH3)2* → Al(CH3)2* + H*", "rev-vdW-DF2": [-0.1, 0.06, 12.9, 13.0, 13.1], "r²SCAN+rVV10": [-0.14, 0.05, 13.0, 13.1, 13.1], "optB88-vdW": [-0.07, 0.08, 12.7, 12.8, 12.9], "RPBE": [-0.11, 0.06, 13.0, 13.1, 13.1], "bonds_at_the_saddle": "Al–H 2.54 Å", "log10_prefactor": 13.6}, {"step": "AlH(CH3)2* → AlH(CH3)* + CH3*", "rev-vdW-DF2": [0.28, 0.39, 8.0, 8.7, 9.2], "r²SCAN+rVV10": [0.11, 0.31, 8.8, 9.3, 9.7], "optB88-vdW": [0.39, 0.43, 7.5, 8.3, 8.8], "RPBE": [0.39, 0.53, 6.5, 7.4, 8.1], "bonds_at_the_saddle": "Al–C 2.99 Å", "log10_prefactor": 12.1}, {"step": "AlH(CH3)2* → AlH(CH3)2(g)", "rev-vdW-DF2": [1.78, 1.78, -1.3, 1.8, 4.0], "r²SCAN+rVV10": [2.09, 2.09, -4.5, -0.8, 1.7], "optB88-vdW": [1.72, 1.72, -0.7, 2.3, 4.5], "RPBE": [1.06, 1.06, 6.4, 8.2, 9.4], "log10_prefactor": 17.5}], "CO*": [{"step": "CO* → CO(g)", "values": "as above"}, {"step": "CO* → C* + O*", "rev-vdW-DF2": [-0.24, 1.56, -4.3, -1.5, 0.4], "r²SCAN+rVV10": [-0.36, 1.58, -4.5, -1.7, 0.3], "optB88-vdW": [-0.36, 1.53, -4.0, -1.3, 0.7], "RPBE": [0.26, 2.04, -9.4, -5.7, -3.1], "bonds_at_the_saddle": "C–O 1.81 Å", "log10_prefactor": 12.2}], "CH3*": [{"step": "CH3* → CH2* + H*", "rev-vdW-DF2": [0.4, 0.87, 5.1, 6.5, 7.5], "r²SCAN+rVV10": [0.36, 0.89, 5.0, 6.4, 7.5], "optB88-vdW": [0.43, 0.92, 4.6, 6.1, 7.2], "RPBE": [0.53, 0.96, 4.2, 5.8, 6.9], "bonds_at_the_saddle": "C–H 1.88 Å", "log10_prefactor": 14.2}, {"step": "CH3* → CH3(g)", "rev-vdW-DF2": [1.69, 1.69, -0.5, 2.4, 4.4], "r²SCAN+rVV10": [1.69, 1.69, -0.6, 2.4, 4.4], "optB88-vdW": [1.59, 1.59, 0.5, 3.3, 5.2], "RPBE": [1.12, 1.12, 5.5, 7.4, 8.7], "log10_prefactor": 17.2}]}, "the_precursor_alone": {"about": "One dose and purge of the precursor on the clean face at 400 °C, in rev-vdW-DF2's simulation.", "gases_given_off_less_taken_up_per_nm2": {"CO(g)": 620000, "Ni(CO)4(g)": -160000, "CO2(g)": 0.017}, "left_on_each_nm2": {"Ni*": 1.7, "O*": 0.59, "C2*": 0.23, "C*": 0.16}, "one_of_its_routes": "Ni(CO)4(g) → Ni(s) + 4 CO(g)", "steps": [{"step": "Ni(CO)4(g) → Ni(CO)4*", "values": "as above"}, {"step": "Ni(CO)4* → Ni(CO)3* + CO*", "values": "as above"}, {"step": "Ni(CO)3* → Ni(CO)2* + CO*", "values": "as above"}, {"step": "Ni(CO)2* → Ni(CO)* + CO*", "values": "as above"}, {"step": "Ni(CO)* → Ni* + CO*", "values": "as above"}, {"step": "CO* → CO(g)", "times": "4", "values": "as above"}, {"step": "Ni* → Ni(s)", "values": "as above"}]}, "by_thermodynamics": {"about": "Each reactant's most favourable overall reaction by itself or with the film, whatever its rate, among the calculated solids and this network's gases, by rev-vdW-DF2's free energy at 300 °C.", "Ni(CO)4": {"reaction": "49/6 NiAl(s) + Ni(CO)4(g) → 11/6 Ni5Al3(s) + 4/3 Al2O3(s) + 4 C(s)", "electronic energy, and free energy at 200, 300 and 400 °C with each gas at 1 bar, in eV": {"rev-vdW-DF2": [-13.51, -11.48, -11.09, -10.68], "r²SCAN+rVV10": [-14.37, -12.34, -11.94, -11.54], "optB88-vdW": [-14.27, -12.24, -11.84, -11.44], "RPBE": [-9.69, -7.66, -7.27, -6.86]}, "agreement": "The functionals agree on the sign at 300 °C, where they differ by up to 4.67 eV, or 44% of its mean size."}, "AlH(CH3)2": {"reaction": "2 NiAl(s) + AlH(CH3)2(g) → Ni2Al3(s) + 1/4 C(s) + 7/4 CH4(g)", "electronic energy, and free energy at 200, 300 and 400 °C with each gas at 1 bar, in eV": {"rev-vdW-DF2": [-2.04, -1.97, -1.98, -1.99], "r²SCAN+rVV10": [-2.14, -2.07, -2.08, -2.09], "optB88-vdW": [-1.98, -1.91, -1.92, -1.93], "RPBE": [-1.93, -1.87, -1.88, -1.88]}, "agreement": "The functionals agree on the sign at 300 °C, where they differ by up to 0.20 eV, or 10% of its mean size."}}, "decomposition_in_the_gas": {"method": "Single points in Gaussian bases in our DFT code, on PBE0-D3(BJ) structures, for the single steps that a search with the learned potential OrbMol-v2 found likeliest. Saddles have transition-state theory's rates, and bonds that break without one a ceiling, from rejoining at every collision. The rates are for 10 Pa of the vapour in 100 Pa of N2, and are forward ones alone, so less is lost where the products rejoin. Surfaces, chains and routes of several steps aren't counted, and can be far faster. Against 5 measured rates of silanes' and aluminium alkyls' eliminations at high pressure, the rates were off by a mean factor of 18.1 in ωB97M-V, 19.8 in PBE0-D3(BJ) and 86.0 in r²SCAN-D4. As free-energy barriers, in ωB97M-V, 8 differences between them of over 0.2 eV (0.68 on average) were 29% off, and 100% had the right sign. So ωB97M-V missed our pass mark (tenfold, with differences under 50% off and 85% right in sign). No transition metal's rate was checked, nor the slowing at low pressure. These rates aren't in the simulation.", "Ni(CO)4": {"fastest_at_400_°C": "Ni(CO)4 → Ni(CO)3 + CO", "doubts": ["Some of these results are doubtful; see the notes after them."], "log10 of a ceiling on the calculated channels' forward rate per second at 200, 300 and 400 °C": {"ωB97M-V": [4.4, 5.4, 6.0], "PBE0-D3(BJ)": [3.4, 4.7, 5.5], "r²SCAN-D4": [1.8, 3.6, 4.7], "ωB97M(2)": [0.3, 2.5, 3.9], "CCSD(T)": [2.6, 4.2, 5.1]}, "notes_on_the_results": {"doubts": ["ωB97M-V's energy of Ni(CO)4 → Ni(CO)3 + CO is 29 kJ/mol below CCSD(T)'s 131 (both electronic), so the main value is unsure."]}}, "AlH(CH3)2": {"fastest_at_400_°C": "AlH(CH3)2 → AlH(CH3) + CH3", "log10 of a ceiling on the calculated channels' forward rate per second at 200, 300 and 400 °C": {"ωB97M-V": [-20.9, -14.0, -9.5], "PBE0-D3(BJ)": [-19.9, -12.5, -7.8], "r²SCAN-D4": [-18.8, -11.5, -6.9], "ωB97M(2)": [-21.1, -13.9, -9.3], "CCSD(T)": [-20.2, -13.2, -8.7]}, "notes_on_the_results": {"doubts": ["The splitting of Al2H2(CH3)4 or Al3H3(CH3)6 isn't counted as decomposition. In ωB97M-V, under 0.1% of the formula units in 10 Pa are single AlH(CH3)2 at 100 °C, and 99.9% at 400 °C. The total lacks their reactions with each other, and the oligomers' own channels."]}}}}, "simulated_growth": {"about": "Simulated every 25 °C. Growth is the metal's atoms a nm² in the last cycle, and counts from 0.15. It's unlimited, as in chemical vapour deposition, if it's over 30 or if a dose of the precursor by itself still deposits over a quarter as much after 200 to 1,900 s of it, on the shared steps, which lack any traps or routes that this cycle's add. That deposit may then still be changing, by tenfold or more. What one reactant deposits otherwise is named at about that share, and etching is a net loss of the metal. Such rates assume an endless supply of gas. Self-limited growth needn't be saturated, since the cycle may clear the residues that stop a reactant by itself. A window is where growth is self-limited, the metal's share of the deposit is within 9 at.% of the film's, the precursor doesn't go on depositing with its residues, and no foreign solid is named. One is named only if it's favoured at the end of every dose (in unlimited growth, of the precursor's), among the elements and the incomplete set of compounds, nearly all binary, that were calculated. The face also has to hold over one atom a nm² of each of its foreign elements, even if only in whole ligands, so a solid may be favoured within a window too. Of several, the one that gains most for each of its atoms is named, though another may be more stable. All four functionals put every checked deposition from a halide, a carbonyl or RuO4 too far uphill, by about half of its enthalpy's mean size, so a lack of growth, or etching, may be false even where they agree.", "doubt": "Any metal from the precursor by itself grows at this compound face's rates, though it would soon cover the face, so such growth may be false. The precursor's carbon has no sink in the model's main runs, so any that stays shuts the face, and limits the growth by assumption. A lack of deposition by the precursor alone, or a window's upper end, is therefore no sign that it's stable. In the other limit, if its carbon can also become graphite with no barrier, which may be too easy, the precursor alone first goes on depositing at 50 °C in rev-vdW-DF2. Only bare C atoms and chains become graphite, so any other fragments can jam the face, and delay that by over 100 K. Near or below the simulated amounts of Al(CH3)*, DFT's layers rebuild the face or react, so their saturation is unsure, and a real face may go on reacting.", "rev-vdW-DF2": {"outcomes": {"50 to 350 °C": "unlimited growth, off the film's composition, with solid C favoured", "375 to 650 °C": "unlimited growth, off the film's composition, with solid C favoured; the co-reactant by itself, from the clean face, goes on depositing its own metal"}, "°C": [100, 150, 200, 250, 300, 350, 400], "Ni in a cycle": [15, 400, 800, 6000, 23000, 5600, 13], "Al in a cycle": [0, 0, 0.079, 2.2, 21, 190, 1300], "Ni from the precursor alone, with no sink for its carbon": [14, 410, 6800, 63000, 170000, 160000, 160000], "Ni from the precursor alone, if its residues can form solids, and its carbon graphite, with no barrier": [14, 410, 6800, 63000, 170000, 160000, 160000], "atoms from AlH(CH3)2 alone, in one dose after a long exposure of the clean face": [0, 0, 0.053, 1.2, 18, 180, 1300], "still_changing_in_the_last_cycle": "400 to 425 °C", "C left in broken ligands by its first dose": [0, 0, 0, 0, 0, 0.34, 0.61]}, "r²SCAN+rVV10": {"outcomes": {"50 °C": "no growth of NiAl, with solid C favoured", "75 to 275 °C": "unlimited growth, off the film's composition, with solid C favoured", "300 to 650 °C": "unlimited growth, off the film's composition, with solid C favoured; the co-reactant by itself, from the clean face, goes on depositing its own metal"}, "°C": [100, 150, 200, 250, 300, 350, 400], "Ni in a cycle": [3.5, 71, 1300, 10000, 0.89, 2.5, 1.9], "Al in a cycle": [0, 0, 0, 0.023, 0.53, 5.0, 36], "Ni from the precursor alone, with no sink for its carbon": [2.5, 72, 1400, 15000, 100000, 160000, 160000], "Ni from the precursor alone, if its residues can form solids, and its carbon graphite, with no barrier": [2.5, 72, 1400, 15000, 100000, 160000, 160000], "atoms from AlH(CH3)2 alone, in one dose after a long exposure of the clean face": [0, 0, 0, 0, 0.28, 3.8, 36], "still_changing_in_the_last_cycle": "250 to 275 °C", "C left in broken ligands by its first dose": [0, 0, 0, 0, 0, 0.044, 1.4], "at_50_°C_where_the_cycles_give_no_growth": {"left_on_each_nm2": {"Al(CH3)*": 8.5, "Ni(CO)2*": 2.9, "Ni(CO)3*": 0.92}, "most_limiting_step": "CO* → CO(g), in the dose and purge of Ni(CO)4. Its barrier on the bare face is 1.47 eV. Made ten times faster both ways, it raises the growth a few cycles later from 0.031 to 0.14, the most of 4 tried that pile up no residue. Over the last 20 of 200 more cycles the mean growth is 0.14 with that haste, and 0.031 without."}}, "optB88-vdW": {"outcomes": {"50 to 375 °C": "unlimited growth, off the film's composition, with solid C favoured", "400 to 650 °C": "unlimited growth, off the film's composition, with solid C favoured; the co-reactant by itself, from the clean face, goes on depositing its own metal"}, "°C": [100, 150, 200, 250, 300, 350, 400], "Ni in a cycle": [19, 520, 970, 5500, 18000, 40000, 2700], "Al in a cycle": [0, 0, 0.1, 2.7, 24, 230, 1600], "Ni from the precursor alone, with no sink for its carbon": [18, 520, 8400, 74000, 170000, 160000, 160000], "Ni from the precursor alone, if its residues can form solids, and its carbon graphite, with no barrier": [18, 520, 8400, 74000, 170000, 160000, 160000], "atoms from AlH(CH3)2 alone, in one dose after a long exposure of the clean face": [0, 0, 0.061, 1.4, 20, 180, 1000], "still_changing_in_the_last_cycle": "425 to 475 °C", "C left in broken ligands by its first dose": [0, 0, 0, 0, 0, 0.24, 0.41]}, "RPBE": {"outcomes": {"50 to 500 °C": "unlimited growth, off the film's composition, with solid C favoured", "525 °C": "unlimited growth, off the film's composition, with solid C favoured; the co-reactant by itself, from the clean face, goes on depositing its own metal", "550 °C": "unlimited growth, with solid C favoured; the co-reactant by itself, from the clean face, goes on depositing its own metal", "575 to 650 °C": "unlimited growth, off the film's composition, with solid C favoured; the co-reactant by itself, from the clean face, goes on depositing its own metal"}, "°C": [100, 150, 200, 250, 300, 350, 400], "Ni in a cycle": [52, 880, 4600, 7900, 5900, 2600, 1900], "Al in a cycle": [0, 0, 0, 0, 0.034, 0.59, 6.0], "Ni from the precursor alone, with no sink for its carbon": [52, 890, 4600, 8100, 6400, 4200, 3000], "Ni from the precursor alone, if its residues can form solids, and its carbon graphite, with no barrier": [52, 890, 4600, 8100, 6400, 4200, 3000], "atoms from AlH(CH3)2 alone, in one dose after a long exposure of the clean face": [0, 0, 0, 0, 0.015, 0.4, 4.4], "still_changing_in_the_last_cycle": "325 to 350 °C", "C left in broken ligands by its first dose": [0, 0, 0, 0, 0, 0, 0]}, "rev-vdW-DF2, if every adsorbate crowds every other": {"50 to 75 °C": "no growth of NiAl", "100 to 250 °C": "no growth of NiAl, with solid C favoured", "275 to 525 °C": "unlimited growth, off the film's composition, with solid C favoured", "550 to 575 °C": "unlimited growth, with solid C favoured", "600 to 625 °C": "unlimited growth, off the film's composition, with solid C favoured", "650 °C": "unlimited growth, off the film's composition; the co-reactant by itself, from the clean face, goes on depositing its own metal"}}, "one_simulated_cycle": {"about": "Cycle 100 of rev-vdW-DF2's simulation at 50 °C, on each nm². Only the largest amounts are given.", "doses": [{"dose": "Ni(CO)4", "gases_given_off_less_taken_up": {"CO(g)": 0.93, "Ni(CO)4(g)": -0.24}, "left_after_its_purge": {"Al(CH3)*": 8.5, "Ni(CO)2*": 3.9, "Ni*": 0.077, "CO*": 0.063}, "change_in_solids": {"Ni(s)": 0.15}}, {"dose": "AlH(CH3)2", "gases_given_off_less_taken_up": {"CO(g)": 0.033}, "left_after_its_purge": {"Al(CH3)*": 8.5, "Ni(CO)2*": 3.8, "CO*": 0.21, "Ni*": 0.077}, "change_in_solids": {"Ni(s)": 0.094}}]}, "simulated_window_up_to_400_°C": {"rev-vdW-DF2": "none", "r²SCAN+rVV10": "none", "optB88-vdW": "none", "RPBE": "none", "agreement": "No functional has one.", "rev-vdW-DF2, if every adsorbate crowds every other": "none"}}